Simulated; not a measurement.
{"formula": "CrSO4·5H2O", "space_group": "P-1", "property": "magnetic ordering temperature, exchange couplings and magnons", "method": {"name": "r²SCAN+U+rVV10 (U = 1 eV on Cr) fit to collinear orders' energies, with a classical Monte Carlo", "program": "The DFT code and UppASD 6.0.2", "known_error": "On oxides and fluorides with a U it was mostly too low, and came within a quarter of the measured ordering temperature for 7 of 9 in our first test but only 1 of 11 in a second, where it gave 0.1 to 2 times the measured one, and it was far too high for a ferromagnetic iodide."}, "notes": ["These values belong to the calculated collinear order, which may well not be the real one, and another order would have others.", "The couplings are from the energies of collinear orders, with the relaxed crystal held. 19 runs were made, in cells of up to 84 atoms. The k-meshes have 16 to 32 points.", "The Curie–Weiss temperature is much rougher than an ordering temperature, and can have the wrong sign where couplings compete.", "A coupling's neighbours are the number of such pairs that an atom of its first site has, on average.", "With the same couplings, quantum spins S would have mean-field and Curie–Weiss temperatures (S + 1)/S times as large as these classical ones.", "With a U the couplings and magnons may still be too strong. Classical spins order too low, which can hide that in the temperature.", "An element's sites are numbered as they come in the structure.", "The remaining notes are on the crystal's structure and ground state.", "In our tests on oxides, the gap in r²SCAN with a U missed measured ones by 0.5 eV on average, and was about as often too wide as too narrow.", "r²SCAN+U+rVV10 can choose the wrong magnetic order, or give one to a crystal that really has none."], "caution": "The crystal's structure or ground state is in some doubt; see the notes after the results.", "structure": {"cell": {"a": 6.025, "b": 6.084, "c": 10.613, "alpha": 77.09, "beta": 82.73, "gamma": 72.21}, "sites": [["Cr", "1a", 0, 0, 0], ["Cr", "1g", 0, 0.5, 0.5], ["H", "2i", 0.0968, 0.1746, 0.7076], ["H", "2i", 0.117, 0.3173, 0.1008], ["H", "2i", 0.1608, 0.6291, 0.8777], ["H", "2i", 0.2285, 0.7966, 0.5145], ["H", "2i", 0.2484, 0.6147, 0.6481], ["H", "2i", 0.2905, 0.9039, 0.3051], ["H", "2i", 0.3264, 0.1016, 0.3668], ["H", "2i", 0.3419, 0.1599, 0.6286], ["H", "2i", 0.3528, 0.1791, 0.8707], ["H", "2i", 0.4368, 0.895, 0.8898], ["S", "2i", 0.3777, 0.5123, 0.2152], ["O", "2i", 0.0175, 0.7351, 0.9102], ["O", "2i", 0.146, 0.6983, 0.5776], ["O", "2i", 0.1713, 0.1988, 0.621], ["O", "2i", 0.2048, 0.7479, 0.1895], ["O", "2i", 0.305, 0.0342, 0.9], ["O", "2i", 0.3371, 0.3909, 0.3494], ["O", "2i", 0.3641, 0.3702, 0.1216], ["O", "2i", 0.3631, 0.9302, 0.3754], ["O", "2i", 0.3834, 0.4547, 0.7989]], "relaxed_in": "r²SCAN+U+rVV10 (U = 1 eV on Cr)", "starting_structure": "a calculated one from the Materials Project"}, "values": {"curie_temperature_K": 0.72, "mean_field_temperature_K": 1.2, "curie_weiss_temperature_K": 1.2, "model_keeps_the_order": true, "magnon_bandwidth_meV": 0.27, "spin_wave_stiffness_meV_Å2": 0.65, "exchange_stiffness_pJ_per_m": 0.01, "mean_spins_with_what_they_induce_μB": {"Cr1": 4.0, "Cr2": 4.0}, "chief_couplings": [{"pair": "Cr1–Cr2", "distance_Å": 5.5, "neighbours": 2, "J_meV": 0.11}, {"pair": "Cr1–Cr2", "distance_Å": 6.68, "neighbours": 2, "J_meV": 0.0}, {"pair": "Cr1–Cr2", "distance_Å": 7.85, "neighbours": 2, "J_meV": 0.01}, {"pair": "Cr1–Cr2", "distance_Å": 7.96, "neighbours": 2, "J_meV": 0.02}, {"pair": "Cr1–Cr1", "distance_Å": 6.02, "neighbours": 2, "J_meV": 0.0}, {"pair": "Cr1–Cr1", "distance_Å": 6.08, "neighbours": 2, "J_meV": 0.01}, {"pair": "Cr2–Cr2", "distance_Å": 6.02, "neighbours": 2, "J_meV": 0.01}, {"pair": "Cr2–Cr2", "distance_Å": 6.08, "neighbours": 2, "J_meV": 0.02}, {"pair": "Cr2–Cr2", "distance_Å": 7.14, "neighbours": 2, "J_meV": 0.0}]}, "ground_state": {"method": "r²SCAN+U+rVV10", "program": "dft", "energy_above_hull_meV_per_atom": 45, "magnetic_order": "ferromagnetic", "kind_of_order_is_decided_in_this_method": false}, "notes_on_the_results": {"notes": ["They are fitted to E = −Σ J e·e over pairs of unit vectors, so a positive J favours parallel spins. There are 10 couplings, out to 8.0 Å, which take in those of longer bonds. Of the couplings, 1 is too small to tell from none, and taken as none. The fit misses the energies by 0.00 meV per spin, where those energies span 0.27 meV per spin.", "All of one atom's couplings add up to: Cr1 +0.28, Cr2 +0.32 meV.", "In the model this order is stable against every small turn, so no spiral, canting or other order lies lower.", "The magnons are from linear spin-wave theory without anisotropy. Their stiffness is the geometric mean of three principal values that run from 0.32 to 1.9 meV Å².", "The remaining notes are on the crystal's structure and ground state.", "The magnetic order is undecided, since the lowest states are too close to rank with confidence."]}, "run_times": {"this_property": ["r²SCAN+U+rVV10 single point, 19 runs (spin-polarised): from 11 s (42 atoms, 32 k-points) to 32 s (84 atoms, 16 k-points) on 16 vCPUs (AMD EPYC), summing to 7.1 min.", "UppASD, classical Heisenberg Monte Carlo temperature scan with the model's ground state and spin waves (2 spins and 13 couplings per cell, supercells of some thousands of spins): 18 s on 16 vCPUs (AMD EPYC).", "Together these used 2.0 vCPU-hours."]}}